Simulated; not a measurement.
{"series": "Guests between the atoms in Pb2ZrTiO6 (R3m)", "what_changes": "the guest", "about": "These values are gathered from the members' own records, and the series may have further members that aren't given here. A pair of members is compared in the methods that have both. The methods disagree on it if two put it in opposite orders, each by more than any stated margin, and it's otherwise too close to tell if one is within that margin. Signs are counted likewise. A percentage is null where the mean size is within the margin. Agreement between methods doesn't show that they're right.", "quantities": [{"quantity": "the donor level, at which it stops being positive, in eV below the conduction-band bottom", "methods_and_checks": ["Each member is one guest atom in a supercell at one k-point, corrected for the cell's size, and usually by a larger cell in r²SCAN, which in narrow gaps has four. With VASP its structures were searched for in PBEsol and relaxed in r²SCAN, with rVV10 where that is named. The hybrids HSE06 and DD-RSH-CAM, in our DFT code, start mainly from those and from each other's, and r²SCAN's levels are set against HSE06's band edges, so the three aren't independent. Spin–orbit coupling is left out. Where an element has several sites, members may be on different ones. A value that isn't settled is left out, and the members' own records have further doubts. On 104 measured levels r²SCAN was 14% of the gap off on average, which passed our mark. It missed on 3d metals on a site and in Ge. On 105 measured levels HSE06 was 13% of the gap off on average, which passed our mark. It missed on 3d metals on a site, on interstitials and in Ge. On 98 measured levels DD-RSH-CAM was 16% of the gap off on average, which passed our mark. It missed on 3d metals on a site, on interstitials, in Ge, on single acceptors, on interstitial hydrogen and on 3d metals. The tests of the method as it's run here weren't blind: the calculation, and our rules for which values count, were refined after results on those cases had been seen, though nothing was fitted to them. In earlier blind tests against measurement, all three passed our mark on hydrogen and missed it on single donors, and r²SCAN passed it on 3d metals and missed it on single acceptors. A level in the gap is never negative, so the tally of signs says nothing here."], "members": [{"member": "H", "note": "It is (+1/−1) in r²SCAN.", "r²SCAN": 0.75, "HSE06": 0.64, "DD-RSH-CAM": 1.12}, {"member": "Li", "note": "None is counted, though there may be one, in r²SCAN. It isn't settled in HSE06 and DD-RSH-CAM."}, {"member": "C", "note": "It is (+4/−2) in each method. It was also given starting structures that our other runs suggested, which other members may have lacked. At a charge of −4 it has taken one O's site in r²SCAN, so the atom without a site is the host's.", "r²SCAN": 1.35, "HSE06": 1.25, "DD-RSH-CAM": 1.38}, {"member": "N", "note": "It is (+3/0) in each method. At a charge of −3 it has taken one O's site in r²SCAN, so the atom without a site is the host's.", "r²SCAN": 2.43, "HSE06": 2.32, "DD-RSH-CAM": 2.5}, {"member": "F", "note": "It is (+1/−1) in each method. At a charge of +1 it has taken one O's site in r²SCAN, so the atom without a site is the host's.", "r²SCAN": 2.55, "HSE06": 2.45, "DD-RSH-CAM": 2.58}, {"member": "Na", "note": "It rests on a trapped carrier's orbital in r²SCAN.", "r²SCAN": 0.59, "HSE06": 0.8, "DD-RSH-CAM": 1.27}, {"member": "P", "note": "It is (+3/−3) in each method. It was also given starting structures that our other runs suggested, which other members may have lacked. At a charge of −3 it has taken one O's site in r²SCAN, so the atom without a site is the host's.", "r²SCAN": 1.06, "HSE06": 1.01, "DD-RSH-CAM": 1.18}, {"member": "Ar", "note": "It is (+2/0) in r²SCAN and HSE06. It isn't settled in DD-RSH-CAM. It has no larger supercell. At a charge of +2 it has taken one Pb's site in r²SCAN, so the atom without a site is the host's. Its charges are probably the host's.", "r²SCAN": 2.46, "HSE06": 2.31}, {"member": "Cr", "note": "It is probably shallower than is given in r²SCAN. A spread carrier makes it less sure in HSE06 and DD-RSH-CAM.", "r²SCAN": 0.0, "HSE06": 0.5, "DD-RSH-CAM": 0.99}, {"member": "Fe", "note": "It is (+2/0) in DD-RSH-CAM.", "r²SCAN": 0.78, "HSE06": 0.78, "DD-RSH-CAM": 1.21}, {"member": "Co", "note": "It is (+2/−1) in DD-RSH-CAM.", "r²SCAN": 0.81, "HSE06": 0.64, "DD-RSH-CAM": 0.95}, {"member": "Ni", "note": "It isn't settled in DD-RSH-CAM.", "r²SCAN": 0.69, "HSE06": 0.05}, {"member": "Cu", "note": "It is (+1/−1) in r²SCAN. It isn't settled in HSE06 and DD-RSH-CAM.", "r²SCAN": 0.3}, {"member": "Zn", "note": "It rests on a trapped carrier's orbital in r²SCAN. It isn't settled in DD-RSH-CAM.", "r²SCAN": 0.45, "HSE06": 0.16}, {"member": "As", "note": "It is (+1/−3) in r²SCAN and HSE06. It is (+2/−3) in DD-RSH-CAM. It was also given starting structures that our other runs suggested, which other members may have lacked. At a charge of −3 it has taken one O's site in r²SCAN, so the atom without a site is the host's.", "r²SCAN": 1.28, "HSE06": 1.29, "DD-RSH-CAM": 1.51}, {"member": "Ru", "note": "At a charge of +6 the larger supercell gave no usable energy for its lowest state.", "r²SCAN": 1.34, "HSE06": 1.21, "DD-RSH-CAM": 1.24}, {"member": "Pd", "r²SCAN": 1.54, "HSE06": 1.36, "DD-RSH-CAM": 1.31}, {"member": "Ag", "note": "It is (+1/−1) in each method.", "r²SCAN": 0.52, "HSE06": 0.69, "DD-RSH-CAM": 1.17}, {"member": "W", "note": "It is (+1/−2) in DD-RSH-CAM. It was also given starting structures that our other runs suggested, which other members may have lacked. At a charge of +6, +5 and +3 it has taken one Ti's site in r²SCAN, so the atom without a site is the host's.", "r²SCAN": 0.94, "HSE06": 0.68, "DD-RSH-CAM": 0.89}, {"member": "Pt", "note": "None is counted, though there may be one, in r²SCAN. It isn't settled in HSE06 and DD-RSH-CAM."}, {"member": "Au", "note": "It is (+1/−1) in each method.", "r²SCAN": 1.17, "HSE06": 1.1, "DD-RSH-CAM": 1.26}], "agreement": {"margin": 0.05, "all methods": {"on_each_member's_sign": {"agree": 16, "disagree": 0, "too_close_to_tell": 2}, "on_each_pair's_order": {"agree": 116, "disagree": 21, "too_close_to_tell": 16}}, "HSE06 against r²SCAN": {"on_each_member's_sign": {"agree": 16, "disagree": 0, "too_close_to_tell": 2}, "on_each_pair's_order": {"agree": 131, "disagree": 10, "too_close_to_tell": 12}, "mean_difference": -0.0817, "mean_absolute_difference_as_percent_of_the_mean_size": 15.7, "mean_absolute_difference_in_changes_between_members_as_percent_of_their_mean_size": 30.3}, "DD-RSH-CAM against r²SCAN": {"on_each_member's_sign": {"agree": 14, "disagree": 0, "too_close_to_tell": 1}, "on_each_pair's_order": {"agree": 74, "disagree": 16, "too_close_to_tell": 15}, "mean_difference": 0.23, "mean_absolute_difference_as_percent_of_the_mean_size": 24.6, "mean_absolute_difference_in_changes_between_members_as_percent_of_their_mean_size": 50.1}}}, {"quantity": "the acceptor level, at which it turns negative, in eV above the valence-band top", "methods_and_checks": ["Each member is one guest atom in a supercell at one k-point, corrected for the cell's size, and usually by a larger cell in r²SCAN, which in narrow gaps has four. With VASP its structures were searched for in PBEsol and relaxed in r²SCAN, with rVV10 where that is named. The hybrids HSE06 and DD-RSH-CAM, in our DFT code, start mainly from those and from each other's, and r²SCAN's levels are set against HSE06's band edges, so the three aren't independent. Spin–orbit coupling is left out. Where an element has several sites, members may be on different ones. A value that isn't settled is left out, and the members' own records have further doubts. On 104 measured levels r²SCAN was 14% of the gap off on average, which passed our mark. It missed on 3d metals on a site and in Ge. On 105 measured levels HSE06 was 13% of the gap off on average, which passed our mark. It missed on 3d metals on a site, on interstitials and in Ge. On 98 measured levels DD-RSH-CAM was 16% of the gap off on average, which passed our mark. It missed on 3d metals on a site, on interstitials, in Ge, on single acceptors, on interstitial hydrogen and on 3d metals. The tests of the method as it's run here weren't blind: the calculation, and our rules for which values count, were refined after results on those cases had been seen, though nothing was fitted to them. In earlier blind tests against measurement, all three passed our mark on hydrogen and missed it on single donors, and r²SCAN passed it on 3d metals and missed it on single acceptors. A level in the gap is never negative, so the tally of signs says nothing here."], "members": [{"member": "H", "note": "It is (+1/−1) in r²SCAN.", "r²SCAN": 3.13, "HSE06": 3.32, "DD-RSH-CAM": 4.05}, {"member": "Li", "note": "None is counted, though there may be one, in r²SCAN. It isn't settled in HSE06 and DD-RSH-CAM."}, {"member": "C", "note": "It is (+4/−2) in each method. It was also given starting structures that our other runs suggested, which other members may have lacked. At a charge of −4 it has taken one O's site in r²SCAN, so the atom without a site is the host's.", "r²SCAN": 2.53, "HSE06": 2.67, "DD-RSH-CAM": 3.04}, {"member": "N", "note": "At a charge of −3 it has taken one O's site in r²SCAN, so the atom without a site is the host's.", "r²SCAN": 1.71, "HSE06": 1.76, "DD-RSH-CAM": 2.16}, {"member": "F", "note": "It is (+1/−1) in each method. At a charge of +1 it has taken one O's site in r²SCAN, so the atom without a site is the host's.", "r²SCAN": 1.33, "HSE06": 1.47, "DD-RSH-CAM": 1.84}, {"member": "Na", "note": "None is counted, though there may be one, in each method."}, {"member": "Al", "note": "None is counted, though there may be one, in each method."}, {"member": "P", "note": "It is (+3/−3) in each method. It was also given starting structures that our other runs suggested, which other members may have lacked. At a charge of −3 it has taken one O's site in r²SCAN, so the atom without a site is the host's.", "r²SCAN": 2.81, "HSE06": 2.91, "DD-RSH-CAM": 3.23}, {"member": "Cr", "note": "None is counted, though there may be one, in each method."}, {"member": "Fe", "note": "None is counted, though there may be one, in each method."}, {"member": "Co", "note": "It is (+2/−1) in DD-RSH-CAM.", "r²SCAN": 3.46, "HSE06": 3.35, "DD-RSH-CAM": 3.46}, {"member": "Ni", "note": "None is counted, though there may be one, in each method."}, {"member": "Cu", "note": "It is (+1/−1) in r²SCAN. It isn't settled in HSE06 and DD-RSH-CAM.", "r²SCAN": 3.58}, {"member": "Zn", "note": "None is counted, though there may be one, in each method."}, {"member": "As", "note": "It is (+1/−3) in r²SCAN and HSE06. It is (+2/−3) in DD-RSH-CAM. It was also given starting structures that our other runs suggested, which other members may have lacked. At a charge of −3 it has taken one O's site in r²SCAN, so the atom without a site is the host's.", "r²SCAN": 2.6, "HSE06": 2.63, "DD-RSH-CAM": 2.91}, {"member": "Pd", "note": "None is counted, though there may be one, in each method."}, {"member": "Ag", "note": "It is (+1/−1) in each method.", "r²SCAN": 3.36, "HSE06": 3.23, "DD-RSH-CAM": 3.24}, {"member": "W", "note": "It is (0/−2) in HSE06. It is (+1/−2) in DD-RSH-CAM. It was also given starting structures that our other runs suggested, which other members may have lacked. At a charge of +6, +5 and +3 it has taken one Ti's site in r²SCAN, so the atom without a site is the host's.", "r²SCAN": 3.19, "HSE06": 3.29, "DD-RSH-CAM": 3.52}, {"member": "Pt", "note": "None is counted, though there may be one, in each method."}, {"member": "Au", "note": "It is (+1/−1) in each method.", "r²SCAN": 2.71, "HSE06": 2.82, "DD-RSH-CAM": 3.15}], "agreement": {"margin": 0.05, "all methods": {"on_each_member's_sign": {"agree": 10, "disagree": 0}, "on_each_pair's_order": {"agree": 38, "disagree": 6, "too_close_to_tell": 1}}, "HSE06 against r²SCAN": {"on_each_member's_sign": {"agree": 10, "disagree": 0}, "on_each_pair's_order": {"agree": 40, "disagree": 2, "too_close_to_tell": 3}, "mean_difference": 0.062, "mean_absolute_difference_as_percent_of_the_mean_size": 4.1, "mean_absolute_difference_in_changes_between_members_as_percent_of_their_mean_size": 15.0}, "DD-RSH-CAM against r²SCAN": {"on_each_member's_sign": {"agree": 10, "disagree": 0}, "on_each_pair's_order": {"agree": 38, "disagree": 6, "too_close_to_tell": 1}, "mean_difference": 0.377, "mean_absolute_difference_as_percent_of_the_mean_size": 14.9, "mean_absolute_difference_in_changes_between_members_as_percent_of_their_mean_size": 40.1}}}, {"quantity": "formation energy from the elements at 0 K, with the Fermi level in mid-gap, in eV", "methods_and_checks": ["The guest comes from its element at 0 K, and any atom that it replaces returns to its own, so no compound limits their chemical potentials. The Fermi level is in the middle of HSE06's gap, and each method has its own lowest charge there. The elements have r²SCAN's structures and magnetic orders in each method, but for weak moments and moves worth under 0.05 eV, and any change that r²SCAN found in a larger supercell is added in each. Unless it's noted otherwise, the r²SCAN and rev-vdW-DF2 values are VASP's, shifted by our DFT code's difference from it on single points in r²SCAN. The HSE06 value comes from the same code and supercells as its levels, with no dispersion forces. The rev-vdW-DF2 value comes from single points in VASP on r²SCAN's structures and spins, at each charge within 0.5 eV of the lowest in r²SCAN. HSE06's and rev-vdW-DF2's formation energies haven't been checked against measurements."], "members": [{"member": "H", "r²SCAN": 0.01, "HSE06": -0.1, "rev-vdW-DF2": 0.09}, {"member": "Li", "r²SCAN": -1.37, "HSE06": -1.36, "rev-vdW-DF2": -1.24}, {"member": "C", "note": "The shift of VASP's values is 0.27 eV downwards. It was also given starting structures that our other runs suggested, which other members may have lacked. At a charge of −4 it has taken one O's site in r²SCAN, so the atom without a site is the host's.", "r²SCAN": 2.0, "HSE06": 1.62, "rev-vdW-DF2": 2.08}, {"member": "N", "note": "At a charge of −3 it has taken one O's site in r²SCAN, so the atom without a site is the host's.", "r²SCAN": 3.52, "HSE06": 3.73, "rev-vdW-DF2": 3.14}, {"member": "F", "note": "At a charge of +1 it has taken one O's site in r²SCAN, so the atom without a site is the host's.", "r²SCAN": -1.5, "HSE06": -1.11, "rev-vdW-DF2": -1.6}, {"member": "Na", "r²SCAN": 0.35, "HSE06": 0.53, "rev-vdW-DF2": 0.59}, {"member": "Al", "r²SCAN": -2.4, "HSE06": -2.46, "rev-vdW-DF2": -1.89}, {"member": "Si", "r²SCAN": -1.52, "HSE06": -1.73, "rev-vdW-DF2": -0.98}, {"member": "P", "note": "The charge in mid-gap is +5 in r²SCAN, +5 in HSE06, +3 in rev-vdW-DF2. It was also given starting structures that our other runs suggested, which other members may have lacked. At a charge of −3 it has taken one O's site in r²SCAN, so the atom without a site is the host's.", "r²SCAN": 0.84, "HSE06": 0.6, "rev-vdW-DF2": 1.23}, {"member": "Ar", "note": "It has no larger supercell. At a charge of +2 it has taken one Pb's site in r²SCAN, so the atom without a site is the host's. Its charges are probably the host's.", "r²SCAN": 5.34, "rev-vdW-DF2": 4.91}, {"member": "Cr", "note": "The charge in mid-gap is +3 in r²SCAN, +3 in HSE06, +2 in rev-vdW-DF2. HSE06's value rests on elemental Cr, and a hybrid is poorly suited to a magnetic metal.", "r²SCAN": -0.38, "HSE06": -0.61, "rev-vdW-DF2": 0.34}, {"member": "Mn", "note": "At a charge of 0 the larger supercell gave no usable energy for its lowest state.", "r²SCAN": -0.77, "rev-vdW-DF2": 0.04}, {"member": "Fe", "note": "The charge in mid-gap is +3 in r²SCAN, +2 in HSE06, +2 in rev-vdW-DF2. HSE06's value rests on elemental Fe, and a hybrid is poorly suited to a magnetic metal. The shift of VASP's values is 0.22 eV downwards.", "r²SCAN": 0.88, "HSE06": 0.53, "rev-vdW-DF2": 1.32}, {"member": "Co", "note": "HSE06's value rests on elemental Co, and a hybrid is poorly suited to a magnetic metal.", "r²SCAN": 1.01, "HSE06": 0.34, "rev-vdW-DF2": 1.52}, {"member": "Ni", "note": "HSE06's value rests on elemental Ni, and a hybrid is poorly suited to a magnetic metal.", "r²SCAN": 0.92, "HSE06": 0.46, "rev-vdW-DF2": 1.26}, {"member": "Cu", "r²SCAN": 1.69, "rev-vdW-DF2": 1.7}, {"member": "Zn", "r²SCAN": 0.68, "HSE06": 0.69, "rev-vdW-DF2": 1.04}, {"member": "As", "note": "It was also given starting structures that our other runs suggested, which other members may have lacked. At a charge of −3 it has taken one O's site in r²SCAN, so the atom without a site is the host's.", "r²SCAN": 3.22, "HSE06": 3.19, "rev-vdW-DF2": 3.16}, {"member": "Mo", "note": "The shift of VASP's values is 0.22 eV downwards. It was also given starting structures that our other runs suggested, which other members may have lacked. At a charge of +6 and +5 it has taken one Ti's site in r²SCAN, so the atom without a site is the host's.", "r²SCAN": 0.99, "rev-vdW-DF2": 1.43}, {"member": "Ru", "note": "The charge in mid-gap is +2 in r²SCAN, +1 in rev-vdW-DF2. At a charge of +6 the larger supercell gave no usable energy for its lowest state.", "r²SCAN": 2.5, "rev-vdW-DF2": 2.84}, {"member": "Pd", "note": "HSE06's value rests on elemental Pd, and a hybrid is poorly suited to a metal with partly filled d bands.", "r²SCAN": 2.33, "HSE06": 2.14, "rev-vdW-DF2": 2.49}, {"member": "Ag", "r²SCAN": 2.91, "rev-vdW-DF2": 2.9}, {"member": "Ta", "note": "The shift of VASP's values is 0.27 eV downwards. It was also given starting structures that our other runs suggested, which other members may have lacked. At a charge of +5, +4, +3 and −1 it has taken one Ti's site in r²SCAN, so the atom without a site is the host's.", "r²SCAN": -2.83, "rev-vdW-DF2": -2.09}, {"member": "W", "note": "HSE06's value rests on elemental W, and a hybrid is poorly suited to a metal with partly filled d bands. The shift of VASP's values is 0.57 eV downwards. It was also given starting structures that our other runs suggested, which other members may have lacked. At a charge of +6, +5 and +3 it has taken one Ti's site in r²SCAN, so the atom without a site is the host's.", "r²SCAN": -0.18, "HSE06": -0.18, "rev-vdW-DF2": 0.41}, {"member": "Pt", "note": "HSE06's value rests on elemental Pt, and a hybrid is poorly suited to a metal with partly filled d bands.", "r²SCAN": 2.64, "HSE06": 2.42, "rev-vdW-DF2": 2.81}, {"member": "Au", "r²SCAN": 3.82, "HSE06": 4.08, "rev-vdW-DF2": 3.56}], "agreement": {"margin": 0.1, "all methods": {"on_each_member's_sign": {"agree": 22, "disagree": 2, "too_close_to_tell": 2}, "on_each_pair's_order": {"agree": 298, "disagree": 12, "too_close_to_tell": 15}}, "rev-vdW-DF2 against r²SCAN": {"on_each_member's_sign": {"agree": 22, "disagree": 2, "too_close_to_tell": 2}, "on_each_pair's_order": {"agree": 309, "disagree": 3, "too_close_to_tell": 13}, "mean_difference": 0.245, "mean_absolute_difference_as_percent_of_the_mean_size": 19.0, "mean_absolute_difference_in_changes_between_members_as_percent_of_their_mean_size": 16.5}, "HSE06 against r²SCAN": {"on_each_member's_sign": {"agree": 18, "disagree": 0, "too_close_to_tell": 1}, "on_each_pair's_order": {"agree": 154, "disagree": 7, "too_close_to_tell": 10}, "mean_difference": -0.11, "mean_absolute_difference_as_percent_of_the_mean_size": 14.2, "mean_absolute_difference_in_changes_between_members_as_percent_of_their_mean_size": 14.4}}}, {"quantity": "its charge with the Fermi level in mid-gap", "methods_and_checks": ["Each member is one guest atom in a supercell at one k-point, corrected for the cell's size, and usually by a larger cell in r²SCAN, which in narrow gaps has four. With VASP its structures were searched for in PBEsol and relaxed in r²SCAN, with rVV10 where that is named. The hybrids HSE06 and DD-RSH-CAM, in our DFT code, start mainly from those and from each other's, and r²SCAN's levels are set against HSE06's band edges, so the three aren't independent. Spin–orbit coupling is left out. Where an element has several sites, members may be on different ones. A value that isn't settled is left out, and the members' own records have further doubts. On 104 measured levels r²SCAN was 14% of the gap off on average, which passed our mark. It missed on 3d metals on a site and in Ge. On 105 measured levels HSE06 was 13% of the gap off on average, which passed our mark. It missed on 3d metals on a site, on interstitials and in Ge. On 98 measured levels DD-RSH-CAM was 16% of the gap off on average, which passed our mark. It missed on 3d metals on a site, on interstitials, in Ge, on single acceptors, on interstitial hydrogen and on 3d metals. The tests of the method as it's run here weren't blind: the calculation, and our rules for which values count, were refined after results on those cases had been seen, though nothing was fitted to them. In earlier blind tests against measurement, all three passed our mark on hydrogen and missed it on single donors, and r²SCAN passed it on 3d metals and missed it on single acceptors. In the tallies, a charge of 0 or two equal charges count as too close to tell."], "members": [{"member": "H", "r²SCAN": 1.0, "HSE06": 1.0, "DD-RSH-CAM": 1.0}, {"member": "Li", "r²SCAN": 1.0, "HSE06": 1.0, "DD-RSH-CAM": 1.0}, {"member": "C", "note": "It was also given starting structures that our other runs suggested, which other members may have lacked. At a charge of −4 it has taken one O's site in r²SCAN, so the atom without a site is the host's.", "r²SCAN": 4.0, "HSE06": 4.0, "DD-RSH-CAM": 4.0}, {"member": "N", "note": "At a charge of −3 it has taken one O's site in r²SCAN, so the atom without a site is the host's.", "r²SCAN": -1.0, "HSE06": -1.0, "DD-RSH-CAM": -1.0}, {"member": "F", "note": "At a charge of +1 it has taken one O's site in r²SCAN, so the atom without a site is the host's.", "r²SCAN": -1.0, "HSE06": -1.0, "DD-RSH-CAM": -1.0}, {"member": "Na", "r²SCAN": 1.0, "HSE06": 1.0, "DD-RSH-CAM": 1.0}, {"member": "Al", "r²SCAN": 3.0, "HSE06": 3.0, "DD-RSH-CAM": 3.0}, {"member": "Si", "r²SCAN": 4.0, "HSE06": 4.0, "DD-RSH-CAM": 4.0}, {"member": "P", "note": "It was also given starting structures that our other runs suggested, which other members may have lacked. At a charge of −3 it has taken one O's site in r²SCAN, so the atom without a site is the host's.", "r²SCAN": 5.0, "HSE06": 5.0, "DD-RSH-CAM": 5.0}, {"member": "Ar", "note": "It has no larger supercell. At a charge of +2 it has taken one Pb's site in r²SCAN, so the atom without a site is the host's. Its charges are probably the host's.", "r²SCAN": 0.0}, {"member": "Cr", "r²SCAN": 3.0, "HSE06": 2.0, "DD-RSH-CAM": 3.0}, {"member": "Mn", "note": "At a charge of 0 the larger supercell gave no usable energy for its lowest state.", "r²SCAN": 3.0}, {"member": "Fe", "r²SCAN": 3.0, "HSE06": 2.0, "DD-RSH-CAM": 3.0}, {"member": "Co", "r²SCAN": 2.0, "HSE06": 2.0, "DD-RSH-CAM": 2.0}, {"member": "Ni", "r²SCAN": 2.0, "HSE06": 2.0, "DD-RSH-CAM": 2.0}, {"member": "Cu", "r²SCAN": 1.0}, {"member": "Zn", "r²SCAN": 2.0, "HSE06": 2.0, "DD-RSH-CAM": 2.0}, {"member": "As", "note": "It was also given starting structures that our other runs suggested, which other members may have lacked. At a charge of −3 it has taken one O's site in r²SCAN, so the atom without a site is the host's.", "r²SCAN": 3.0, "HSE06": 3.0, "DD-RSH-CAM": 5.0}, {"member": "Mo", "note": "It was also given starting structures that our other runs suggested, which other members may have lacked. At a charge of +6 and +5 it has taken one Ti's site in r²SCAN, so the atom without a site is the host's.", "r²SCAN": 6.0}, {"member": "Ru", "note": "At a charge of +6 the larger supercell gave no usable energy for its lowest state.", "r²SCAN": 2.0}, {"member": "Pd", "r²SCAN": 2.0, "HSE06": 2.0, "DD-RSH-CAM": 2.0}, {"member": "Ag", "r²SCAN": 1.0}, {"member": "Ta", "note": "It was also given starting structures that our other runs suggested, which other members may have lacked. At a charge of +5, +4, +3 and −1 it has taken one Ti's site in r²SCAN, so the atom without a site is the host's.", "r²SCAN": 5.0}, {"member": "W", "note": "It was also given starting structures that our other runs suggested, which other members may have lacked. At a charge of +6, +5 and +3 it has taken one Ti's site in r²SCAN, so the atom without a site is the host's.", "r²SCAN": 6.0, "HSE06": 6.0, "DD-RSH-CAM": 6.0}, {"member": "Pt", "r²SCAN": 2.0, "HSE06": 2.0, "DD-RSH-CAM": 2.0}, {"member": "Au", "r²SCAN": 1.0, "HSE06": 1.0, "DD-RSH-CAM": 1.0}], "agreement": {"all methods": {"on_each_member's_sign": {"agree": 19, "disagree": 0}, "on_each_pair's_order": {"agree": 134, "disagree": 2, "too_close_to_tell": 35}}, "HSE06 against r²SCAN": {"on_each_member's_sign": {"agree": 19, "disagree": 0}, "on_each_pair's_order": {"agree": 137, "disagree": 0, "too_close_to_tell": 34}, "mean_difference": -0.105, "mean_absolute_difference_as_percent_of_the_mean_size": 4.3, "mean_absolute_difference_in_changes_between_members_as_percent_of_their_mean_size": 9.8}, "DD-RSH-CAM against r²SCAN": {"on_each_member's_sign": {"agree": 19, "disagree": 0}, "on_each_pair's_order": {"agree": 144, "disagree": 2, "too_close_to_tell": 25}, "mean_difference": 0.105, "mean_absolute_difference_as_percent_of_the_mean_size": 4.3, "mean_absolute_difference_in_changes_between_members_as_percent_of_their_mean_size": 10.4}}}, {"quantity": "the distance from the guest to its nearest atom at that charge, in Å", "methods_and_checks": ["It is VASP's, in the first supercell, after a search in PBEsol, and wasn't checked against measurement. Each functional relaxes from the last one's structure, and stops once it's predicted to gain under 8 meV more (16 in r²SCAN, after its first step), so distances may be a few hundredths of an Å off its own minimum, or still the last one's."], "members": [{"member": "H", "r²SCAN": 0.98}, {"member": "Li", "r²SCAN": 1.97}, {"member": "C", "note": "It was also given starting structures that our other runs suggested, which other members may have lacked. At a charge of −4 it has taken one O's site in r²SCAN, so the atom without a site is the host's.", "r²SCAN": 1.29}, {"member": "N", "note": "At a charge of −3 it has taken one O's site in r²SCAN, so the atom without a site is the host's.", "r²SCAN": 1.46}, {"member": "F", "note": "At a charge of +1 it has taken one O's site in r²SCAN, so the atom without a site is the host's.", "r²SCAN": 2.19}, {"member": "Na", "r²SCAN": 2.14}, {"member": "Al"}, {"member": "Si", "r²SCAN": 1.69}, {"member": "P", "note": "It was also given starting structures that our other runs suggested, which other members may have lacked. At a charge of −3 it has taken one O's site in r²SCAN, so the atom without a site is the host's.", "r²SCAN": 1.62}, {"member": "Ar", "note": "It has no larger supercell. At a charge of +2 it has taken one Pb's site in r²SCAN, so the atom without a site is the host's. Its charges are probably the host's.", "r²SCAN": 2.47}, {"member": "Cr", "r²SCAN": 1.93}, {"member": "Mn", "note": "At a charge of 0 the larger supercell gave no usable energy for its lowest state.", "r²SCAN": 1.88}, {"member": "Fe"}, {"member": "Co", "r²SCAN": 1.93}, {"member": "Ni", "r²SCAN": 1.88}, {"member": "Cu", "r²SCAN": 1.95}, {"member": "Zn", "r²SCAN": 2.01}, {"member": "As", "note": "It was also given starting structures that our other runs suggested, which other members may have lacked. At a charge of −3 it has taken one O's site in r²SCAN, so the atom without a site is the host's.", "r²SCAN": 1.79}, {"member": "Mo", "note": "It was also given starting structures that our other runs suggested, which other members may have lacked. At a charge of +6 and +5 it has taken one Ti's site in r²SCAN, so the atom without a site is the host's."}, {"member": "Ru", "note": "At a charge of +6 the larger supercell gave no usable energy for its lowest state.", "r²SCAN": 2.12}, {"member": "Pd", "r²SCAN": 2.03}, {"member": "Ag", "r²SCAN": 2.26}, {"member": "Ta", "note": "It was also given starting structures that our other runs suggested, which other members may have lacked. At a charge of +5, +4, +3 and −1 it has taken one Ti's site in r²SCAN, so the atom without a site is the host's.", "r²SCAN": 1.89}, {"member": "W", "note": "It was also given starting structures that our other runs suggested, which other members may have lacked. At a charge of +6, +5 and +3 it has taken one Ti's site in r²SCAN, so the atom without a site is the host's."}, {"member": "Pt", "r²SCAN": 2.04}, {"member": "Au", "r²SCAN": 2.06}]}]}